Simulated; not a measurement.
{"formula": "La4CrOS6", "space_group": "Cm", "property": "electric field gradients and quadrupole couplings", "method": {"name": "r²SCAN", "program": "dft", "known_error": "In our tests on 74 crystals, none a known magnet or with a U, 83 quadrupole couplings lay typically 10% from the measured ones, but small ones can be far off, and in four salts with nearly degenerate d orbitals Fe's Mössbauer splittings were mostly 1.6 to 3 times too large."}, "notes": ["The gradients are for atoms at rest. Vzz is the tensor's principal value of largest size. A coupling is the size of eQVzz/h, for the isotope's tabulated quadrupole moment Q (Stone, IAEA, INDC(NDS)-0833, 2021). A site's number counts its element's sites in the structure's order.", "The gradients are those of the magnetic state, whose order, uneven filling of the orbitals or slight distortion can give a site a gradient or an asymmetry that the structure's symmetry forbids. Where it makes a site's atoms differ, the largest is given. An NQR line leaves out the hyperfine field of that order, which would split it.", "The remaining notes are on the crystal's structure and ground state.", "r²SCAN can choose the wrong magnetic order, or give one to a crystal that really has none.", "r²SCAN puts the magnetic metals Cr, Fe and Co too low in energy beside many of their compounds, so this crystal's energy above the hull may be too high."], "caution": "Some of these results are doubtful; see the notes after them.", "structure": {"cell": {"a": 16.505, "b": 9.488, "c": 6.832, "beta": 92.08}, "sites": [["La", "2a", 0, 0, 0], ["La", "2a", 0.1329, 0, 0.4745], ["La", "2a", 0.472, 0, 0.9757], ["La", "2a", 0.6052, 0, 0.5129], ["La", "4b", 0.2062, 0.2025, 0.0105], ["La", "4b", 0.4031, 0.2068, 0.5052], ["Cr", "2a", 0.7992, 0, 0.6716], ["Cr", "2a", 0.8016, 0, 0.1741], ["O", "2a", 0.1379, 0, 0.1301], ["O", "2a", 0.4704, 0, 0.6307], ["S", "2a", 0.2708, 0, 0.7295], ["S", "2a", 0.3356, 0, 0.2245], ["S", "2a", 0.6804, 0, 0.9321], ["S", "2a", 0.9247, 0, 0.3815], ["S", "4b", 0.0382, 0.2934, 0.2317], ["S", "4b", 0.0675, 0.2056, 0.729], ["S", "4b", 0.2436, 0.3217, 0.4196], ["S", "4b", 0.3615, 0.3225, 0.8951]], "relaxed_in": "r²SCAN", "starting_structure": "a guess, made by putting other elements into a known structure and scaling its cell"}, "values": {"sites": {"La1": {"Vzz_1e21_V_per_m2": -13.3, "asymmetry": 0.19, "Vzz_axis": "along a", "isotope": "139La", "quadrupole_coupling_size_MHz": 66.4, "highest_NQR_line_MHz": 14.2}, "La2": {"Vzz_1e21_V_per_m2": -22.3, "asymmetry": 0.02, "Vzz_axis": "along c (towards a neighbouring O)", "isotope": "139La", "quadrupole_coupling_size_MHz": 111, "highest_NQR_line_MHz": 23.8}, "La3": {"Vzz_1e21_V_per_m2": -22.3, "asymmetry": 0.01, "Vzz_axis": "along c (towards a neighbouring O)", "isotope": "139La", "quadrupole_coupling_size_MHz": 111, "highest_NQR_line_MHz": 23.8}, "La4": {"Vzz_1e21_V_per_m2": -13.9, "asymmetry": 0.48, "Vzz_axis": "towards a neighbouring O", "isotope": "139La", "quadrupole_coupling_size_MHz": 69.0, "highest_NQR_line_MHz": 14.4}, "La5": {"Vzz_1e21_V_per_m2": -14.6, "asymmetry": 0.44, "Vzz_axis": "at 14° to its shortest bond (to O)", "isotope": "139La", "quadrupole_coupling_size_MHz": 72.9, "highest_NQR_line_MHz": 15.3}, "La6": {"Vzz_1e21_V_per_m2": -14.2, "asymmetry": 0.31, "Vzz_axis": "at 16° to its shortest bond (to O)", "isotope": "139La", "quadrupole_coupling_size_MHz": 70.6, "highest_NQR_line_MHz": 15.0}, "Cr1": {"Vzz_1e21_V_per_m2": -5.45, "asymmetry": 0.05, "isotope": "53Cr", "quadrupole_coupling_size_MHz": 19.8, "highest_NQR_line_MHz": 9.88}, "Cr2": {"Vzz_1e21_V_per_m2": 7.19, "asymmetry": 0.2, "isotope": "53Cr", "quadrupole_coupling_size_MHz": 26.1, "highest_NQR_line_MHz": 13.1}, "O1": {"Vzz_1e21_V_per_m2": 0.77, "asymmetry": 0.34, "isotope": "17O", "quadrupole_coupling_size_MHz": 0.478, "highest_NQR_line_MHz": 0.14}, "O2": {"Vzz_1e21_V_per_m2": 0.78, "asymmetry": 0.13, "isotope": "17O", "quadrupole_coupling_size_MHz": 0.482, "highest_NQR_line_MHz": 0.144}, "S1": {"Vzz_1e21_V_per_m2": 2.04, "asymmetry": 0.54, "isotope": "33S", "quadrupole_coupling_size_MHz": 3.42, "highest_NQR_line_MHz": 1.79}, "S2": {"Vzz_1e21_V_per_m2": -1.56, "asymmetry": 0.21, "isotope": "33S", "quadrupole_coupling_size_MHz": 2.62, "highest_NQR_line_MHz": 1.32}, "S3": {"Vzz_1e21_V_per_m2": 4.73, "asymmetry": 0.91, "isotope": "33S", "quadrupole_coupling_size_MHz": 7.95, "highest_NQR_line_MHz": 4.49}, "S4": {"Vzz_1e21_V_per_m2": 4.48, "asymmetry": 0.85, "isotope": "33S", "quadrupole_coupling_size_MHz": 7.52, "highest_NQR_line_MHz": 4.18}, "S5": {"Vzz_1e21_V_per_m2": 1.7, "asymmetry": 0.77, "isotope": "33S", "quadrupole_coupling_size_MHz": 2.85, "highest_NQR_line_MHz": 1.56}, "S6": {"Vzz_1e21_V_per_m2": -1.45, "asymmetry": 0.53, "isotope": "33S", "quadrupole_coupling_size_MHz": 2.43, "highest_NQR_line_MHz": 1.27}, "S7": {"Vzz_1e21_V_per_m2": -4.96, "asymmetry": 0.64, "isotope": "33S", "quadrupole_coupling_size_MHz": 8.33, "highest_NQR_line_MHz": 4.44}, "S8": {"Vzz_1e21_V_per_m2": -4.82, "asymmetry": 0.42, "isotope": "33S", "quadrupole_coupling_size_MHz": 8.08, "highest_NQR_line_MHz": 4.16}}}, "ground_state": {"method": "r²SCAN", "program": "dft", "energy_above_hull_meV_per_atom": 31, "magnetic_order": "ferrimagnetic"}, "notes_on_the_results": {"notes": ["Where the asymmetry is near 1, Vzz's sign and axis say little.", "The remaining notes are on the crystal's structure and ground state.", "The crystal's relaxation began in space group P6_3mc with 24 atoms in the primitive cell, and didn't keep that symmetry.", "Its opposed Cr moments are equal, as in an antiferromagnet, and it counts as ferrimagnetic only because no symmetry relates their sites.", "Against the structure on which the magnetic orders were first compared, the lowest one's relaxation strains the crystal by up to 2.1% and shifts atoms by up to 0.18 Å.", "Without a U, the gap in r²SCAN of a compound with moments on an open d shell can be several times too narrow."]}, "run_times": {"this_property": ["r²SCAN single point with electric field gradients (48 atoms, 48 k-points, spin-polarised): 3.7 min on 16 vCPUs (AMD EPYC)."]}}